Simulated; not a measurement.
{"formula": "NaCa2PuBr8", "space_group": "P2/m", "property": "magnetic ground state among collinear orders", "method": {"name": "r²SCAN+U (U = 1 eV on Pu)", "program": "dft", "known_error": "Our tests don't give its error for the magnetic order of a compound of Np or Pu, and it can choose the wrong order, or give one to a crystal that really has none."}, "notes": ["The moments are spins alone, and a site's is that within a sphere whose radius is about 0.4 of its atom's shortest bond.", "The values with spin–orbit coupling rest on a further run, with no atom moved and the spins started along c. All the others leave it out. A small change in an actinide's spin doesn't show that the coupling matters little.", "The moments on plutonium are the spins alone, without the orbital moment, which opposes the spin and is usually as large or larger. The real moments on plutonium, and their order, may be quite different, or they may vanish. With five 5f electrons plutonium's real moment is about 1 μB at most, and with six it is zero, so a larger spin here doesn't mean a larger real moment.", "With spin–orbit coupling a gap in r²SCAN+U is usually too narrow, so it needn't be nearer the real one than the gap without."], "caution": "Some of these results are doubtful; see the notes after them.", "values": {"magnetic_order": "ferromagnetic", "kind_of_order_is_decided_in_this_method": false, "net_moment_μB_per_formula_unit": 5.0, "magnetisation_T": 0.15, "site_moments_μB": {"Pu": 4.8}, "with_spin_orbit": {"sizes_of_spin_moments_μB": {"Pu": 4.64}, "net_spin_moment_μB_per_formula_unit": 4.85}, "without_it_on_the_same_k_points": {"sizes_of_spin_moments_μB": {"Pu": 4.8}, "net_spin_moment_μB_per_formula_unit": 5.0}, "list_of_orders": [{"order": "spins opposed in none of the Pu–Pu pairs at 6.62 Å, all at 6.96 Å and none at 8.72 Å", "energy_meV_per_magnetic_atom": -0.2}, {"order": "spins opposed in all of the Pu–Pu pairs at 6.62 Å, none at 6.96 Å and none at 8.72 Å", "energy_meV_per_magnetic_atom": -0.2}, {"order": "spins opposed in none of the Pu–Pu pairs at 6.62 Å, all at 6.96 Å and all at 8.72 Å", "energy_meV_per_magnetic_atom": -0.2}, {"order": "spins opposed in all of the Pu–Pu pairs at 6.62 Å, none at 6.96 Å and all at 8.72 Å", "energy_meV_per_magnetic_atom": -0.2}, {"order": "parallel spins", "energy_meV_per_magnetic_atom": 0}]}, "structure": {"cell": {"a": 6.616, "b": 8.723, "c": 6.958, "beta": 90.24}, "sites": [["Na", "1a", 0, 0, 0], ["Ca", "2l", 0.5, 0.2394, 0.5], ["Pu", "1b", 0, 0.5, 0], ["Br", "2m", 0.265, 0, 0.3373], ["Br", "2n", 0.263, 0.5, 0.3395], ["Br", "4o", 0.2395, 0.2581, 0.8368]], "relaxed_in": "r²SCAN+U (U = 1 eV on Pu)", "starting_structure": "a calculated one from the Alexandria database"}, "ground_state": {"method": "r²SCAN+U", "program": "dft", "energy_above_hull_meV_per_atom": 20}, "notes_on_the_results": {"notes": ["By their coarse meshes of k-points, the list's energies can be several meV off.", "The lowest orders that were compared lie within 1 meV per magnetic atom of each other, so in this method the crystal would order only below about 10 K, if at all, unless other pairs of spins couple more strongly.", "The magnetic order is undecided, since the lowest states are too close to rank with confidence. One of them has opposed spins and no net moment, and the values are for another.", "No state is clearly lower than this one, of those found from eight collinear starts. The list's distances and energies, per Pu, are from rougher runs with fewer k-points, on the structure relaxed from parallel spins. With the full k-points, and relaxed only where that promised a gain, the best other state lies 0.1 meV per Pu lower. That is so slight that parallel spins are shown by convention. The list leaves out further states, from −0.1 up.", "An order of the f orbitals strains the crystal by up to 0.2%, which is averaged out in the structure that is given.", "The electrons with a U may settle in several states, and this is the lowest that a search found in this cell. The orbitals with a U have less symmetry than the starting structure, and the atoms were free to follow."]}}